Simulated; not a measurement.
{"formula": "Hg3TeSe2", "space_group": "Cc", "property": "phonon spectrum", "method": {"name": "harmonic phonons by finite displacements in r²SCAN+rVV10", "program": "Our DFT code for the forces and phonopy 4.13 for the interpolation, with our own scripts for the force constants and sums", "known_error": "In our tests of r²SCAN, 11 of 136 crystals with a measured structure had an imaginary mode, and in 7 crystals whose lowest mode was at 20i to 73i cm⁻¹, VASP's lay within 9 cm⁻¹ of it."}, "notes": ["The force constants are from frozen waves at 6 distinct wavevectors, on a superlattice that is at least 15 Å across. The softest waves were calculated again with more k-points.", "The electrons are smeared by 0.15 eV, which weakens any anomaly that comes from the Fermi surface.", "The k-points can move a metal's low modes far: in our tests a denser mesh raised one by half in one metal, and made a large imaginary one real in another.", "A negative frequency is an imaginary one.", "Wavevectors q are in the reciprocal axes of the conventional cell. After ≡ comes the shortest equivalent one.", "The values leave out spin–orbit coupling."], "caution": "Some of these results are doubtful; see the notes after them.", "structure": {"cell": {"a": 7.675, "b": 13.309, "c": 7.677, "beta": 109.43}, "sites": [["Hg", "4a", 0, 0.0819, 0], ["Hg", "4a", 0.0135, 0.2422, 0.5057], ["Hg", "4a", 0.0156, 0.4063, 0.0232], ["Te", "4a", 0.3869, 0.0848, 0.1356], ["Se", "4a", 0.3833, 0.2556, 0.6355], ["Se", "4a", 0.3836, 0.4178, 0.1322]], "relaxed_in": "r²SCAN+rVV10", "starting_structure": "a calculated one from the Alexandria database"}, "values": {"has_imaginary_modes": null, "highest_frequency_cm-1": 176, "optical_frequencies_at_gamma_cm-1": [15, 16, 17, 17, 20, 20, 25, 26, 27, 28, 82, 83, 83, 87, 87, 112, 113, 114, 127, 129, 135, 143, 146, 150, 153, 154, 158, 160, 168, 169, 171, 173, 176], "frequencies_at_zone_boundary_cm-1": {"q = (1/2, 1/2, 1/2)": [6, 6, 16, 16, 19, 21, 21, 21, 23, 24, 25, 27, 69, 69, 80, 80, 83, 94, 126, 126, 128, 129, 132, 136, 143, 150, 154, 154, 157, 159, 162, 164, 166, 168, 169, 171], "q = (1, 0, 0) ≡ (0, 1, 0)": [6, 7, 16, 16, 17, 18, 20, 20, 25, 25, 27, 28, 61, 62, 82, 83, 85, 94, 120, 124, 125, 129, 132, 136, 145, 146, 152, 155, 157, 160, 162, 164, 167, 168, 173, 174], "q = (1/2, 1/2, 0)": [15, 17, 18, 19, 20, 21, 24, 25, 25, 26, 27, 28, 63, 64, 81, 83, 84, 85, 120, 126, 130, 132, 134, 136, 143, 148, 153, 156, 159, 161, 162, 165, 167, 168, 172, 175], "q = (1, 0, 1/2) ≡ (0, 1, 1/2)": [16, 16, 19, 19, 22, 22, 23, 23, 25, 25, 27, 27, 74, 74, 76, 76, 84, 84, 127, 127, 131, 131, 136, 136, 151, 151, 154, 154, 156, 156, 163, 163, 168, 168, 171, 171], "q = (0, 0, 1/2)": [16, 16, 17, 17, 17, 17, 19, 19, 26, 26, 27, 27, 62, 62, 83, 83, 87, 87, 121, 121, 124, 124, 134, 134, 149, 149, 152, 152, 158, 158, 164, 164, 171, 171, 174, 174]}, "dispersion_cm-1": {"(ζ, 0, 0)": {"ζ = 0": [0, 0, 0, 15, 16, 17, 17, 20, 21, 25, 26, 27, 28, 82, 83, 83, 87, 87, 112, 113, 114, 127, 129, 135, 143, 146, 150, 153, 154, 158, 160, 168, 169, 171, 173, 176], "ζ = 1/2*": [11, 14, 14, 20, 21, 22, 22, 23, 27, 28, 28, 30, 60, 74, 75, 81, 85, 85, 120, 125, 131, 132, 135, 136, 144, 148, 154, 155, 160, 160, 162, 164, 167, 168, 172, 175], "ζ = 1": [6, 7, 16, 16, 17, 18, 20, 20, 25, 25, 27, 28, 61, 62, 82, 83, 85, 94, 120, 124, 125, 129, 132, 136, 145, 146, 152, 155, 157, 160, 162, 164, 167, 168, 173, 174]}, "(0, ζ, 0)": {"ζ = 0": [0, 0, 0, 15, 16, 17, 17, 20, 21, 25, 26, 27, 28, 82, 83, 83, 87, 87, 112, 113, 114, 127, 129, 135, 143, 146, 150, 153, 154, 158, 160, 168, 169, 171, 173, 176], "ζ = 1/2*": [-9, 6, 8, 14, 16, 18, 20, 21, 24, 26, 27, 32, 36, 78, 81, 82, 87, 92, 115, 119, 126, 128, 131, 133, 144, 146, 148, 154, 156, 157, 163, 167, 168, 169, 173, 175], "ζ = 1": [6, 7, 16, 16, 17, 18, 20, 20, 25, 25, 27, 28, 61, 62, 82, 83, 85, 94, 120, 124, 125, 129, 132, 136, 145, 146, 152, 155, 157, 160, 162, 164, 167, 168, 173, 174]}, "(0, 0, ζ)": {"ζ = 0": [0, 0, 0, 15, 16, 17, 17, 20, 21, 25, 26, 27, 28, 82, 83, 83, 87, 87, 112, 113, 114, 127, 129, 135, 143, 146, 150, 153, 154, 158, 160, 168, 169, 171, 173, 176], "ζ = 1/4*": [10, 10, 13, 13, 17, 18, 20, 21, 25, 26, 29, 29, 37, 77, 83, 83, 87, 87, 116, 117, 125, 126, 128, 135, 147, 147, 150, 152, 154, 158, 159, 168, 169, 172, 173, 175], "ζ = 1/2": [16, 16, 17, 17, 17, 17, 19, 19, 26, 26, 27, 27, 62, 62, 83, 83, 87, 87, 121, 121, 124, 124, 134, 134, 149, 149, 152, 152, 158, 158, 164, 164, 171, 171, 174, 174]}}, "density_of_states": {"bin_width_cm-1": 10, "percent_of_modes": [2, 11, 17, 1, 0, 1, 2, 4, 8, 1, 0, 1, 9, 7, 5, 11, 11, 6], "percent_imaginary": 1.5}, "mean_frequency_cm-1": null, "zero_point_energy_meV_per_atom": null, "vibrational_entropy_J_per_K_mol_atoms": null, "isochoric_heat_capacity_J_per_K_mol_atoms": null}, "ground_state": {"method": "r²SCAN+rVV10", "program": "our DFT code", "energy_above_hull_meV_per_atom": 21, "magnetic_order": "none"}, "notes_on_the_results": {"notes": ["It isn't settled whether any mode is imaginary. Although no mode is imaginary at the wavevectors that were calculated, the interpolation makes 1.5% of the modes between them imaginary, down to 16i cm⁻¹. Calculated directly at q = (1/3, 1/3, 1/3), where it gave 15i, the lowest mode is 13 cm⁻¹. The interpolation dips at q = (0, 1/2, 1/4), q = (1/4, 3/4, 1/4), q = (1/2, 0, 1/4), q = (0, 2/3, 0), q = (1/4, 1/4, 1/8), q = (1/3, 0, −1/2), q = (1/5, 1/5, −1/5), q = (1/4, 3/4, −1/4) and q = (1/2, 0, −1/4) too, where there is no direct result.", "The zone's boundary is listed only where a wave doubles the cell. The softest mode there has 83% of its kinetic energy on Hg. Hg moves furthest.", "The sums over the modes don't count as values, since they need every mode to be real, which is in doubt. With every imaginary mode, which is 1.5% of all, taken as a real one of the same size, the sums over the zone give a mean frequency of 94 cm⁻¹, a zero-point energy of 17.6 meV per atom, and at 298 K an entropy of 53.7 and a heat capacity of 24.4 J/(K·mol of atoms). The lowest gap in the spectrum runs from 94 to 112 cm⁻¹.", "It's calculated as a metal, without LO–TO splitting, so if the real crystal has a gap, the top of each band of modes may be too low.", "The dispersion's lines are in the reciprocal axes of the conventional cell, and run from Γ up to the wave that doubles the primitive cell. A point with * is interpolated, which is least sure for the lowest branches, and can make a real mode imaginary. Here the interpolation may well make the lowest modes too soft.", "The remaining notes are on the crystal's structure and ground state.", "The ground state's bands, in r²SCAN+rVV10, touch or overlap only slightly, and that functional can close a real gap."]}, "run_times": {"this_property": ["Our DFT code, r²SCAN+rVV10 single point, 291 runs: from 36 s (12 atoms, 192 k-points) to 4.5 min (24 atoms, 252 k-points) on 16 vCPUs, summing to 10 h.", "phonopy, phonon spectrum and thermal properties from given force constants (12 atoms): 2 s on 4 vCPUs (AMD EPYC).", "phonopy, phonon density of states from given force constants (12 atoms): 2 s on 4 vCPUs (Intel Xeon).", "phonopy, phonon dispersion from given force constants (12 atoms): 2 s on 4 vCPUs (Intel Xeon).", "Together these used 166 vCPU-hours."]}}